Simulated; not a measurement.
{"formula": "TaMoN", "space_group": "P4/nmm", "property": "core-level binding energy in X-ray photoemission", "of": {"line": "N 1s"}, "method": {"name": "HSE06 without the valence electrons' spin–orbit coupling, with a core electron lifted to the Fermi level on one atom in a supercell of 48 atoms, and the valence electrons relaxed (ΔSCF)", "program": "dft", "known_error": "In our tests without moments, this calculation in HSE06 missed 25 measured lines of B to Ti by 0.45 eV on average, mostly on the low side."}, "notes": ["The energies are the calculation's own, with no measured line to set their scale. In the supercell, the DFT code's search for a lower state of the electrons was off. Satellites, vibrations and surfaces are left out."], "structure": {"origin_choice": 2, "cell": {"a": 3.077, "c": 7.813}, "sites": [["Ta", "2c", 0.25, 0.25, 0.1663], ["Mo", "2c", 0.25, 0.25, 0.597], ["N", "2c", 0.25, 0.25, 0.8768]], "relaxed_in": "r²SCAN", "starting_structure": "a measured one from the Crystallography Open Database"}, "values": {"binding_energy_from_the_fermi_level_eV": 397.63, "counted_from": "the Fermi level"}, "ground_state": {"method": "r²SCAN", "program": "dft", "energy_above_hull_meV_per_atom": 19, "magnetic_order": "none"}, "notes_on_the_results": {"notes": ["The same calculation in plain r²SCAN gives 397.98 eV. Part of that difference is the core's own, and alike in all of the element's crystals."]}, "run_times": {"this_property": ["HSE06 single point (6 atoms, 288 k-points): 35 s on 16 vCPUs (AMD EPYC).", "HSE06 ΔSCF core-level binding energy from a ground state and a spin-polarised core-hole run (48 atoms, 36 k-points): 9.3 min on 32 vCPUs (AMD EPYC).", "r²SCAN single point (6 atoms, 288 k-points): 5 s on 4 vCPUs (AMD EPYC).", "r²SCAN ΔSCF core-level binding energy from a ground state and a spin-polarised core-hole run (48 atoms, 36 k-points): 84 s on 16 vCPUs (AMD EPYC).", "Together these used 5.5 vCPU-hours."]}}